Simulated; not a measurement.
{"formula": "SrSc4Pd5", "space_group": "P4/mmm", "property": "plasma frequency and Fermi velocity", "method": {"name": "r²SCAN", "program": "The DFT code and BoltzTraP2 26.3.1", "known_error": "In our tests on 28 metals, its plasma frequencies missed the measured ones by 13% in the median and were mostly too high, most of all in the magnets Fe and FeSn, at 1.7 and 2.6 times the measured."}, "notes": ["BoltzTraP2 interpolated the bands from 720 irreducible k-points. The sums over the Fermi surface are at 300 K, without spin–orbit coupling. The plasma frequency is Drude's, unscreened. All electrons are taken to have one mean free path λ, which isn't calculated. Correlations that make electrons heavier are left out."], "values": {"plasma_frequency_eV": 4.8, "rms_fermi_velocity_1e5_m_per_s": 5.57, "resistivity_times_mean_free_path_1e-16_ohm_m2": 12.6, "lowest_plasma_frequency_eV": 2.67, "highest_plasma_frequency_eV": 5.57, "resistivity_times_mean_free_path_along_best_axis_1e-16_ohm_m2": 9.68, "resistivity_times_mean_free_path_along_worst_axis_1e-16_ohm_m2": 31.8}, "structure": {"cell": {"a": 3.349, "c": 17.116}, "sites": [["Sr", "1a", 0, 0, 0], ["Sc", "2g", 0, 0, 0.2156], ["Sc", "2g", 0, 0, 0.4059], ["Pd", "1d", 0.5, 0.5, 0.5], ["Pd", "2h", 0.5, 0.5, 0.1345], ["Pd", "2h", 0.5, 0.5, 0.3155]], "relaxed_in": "r²SCAN", "starting_structure": "a calculated one from the Alexandria database"}, "ground_state": {"method": "r²SCAN", "program": "dft", "energy_above_hull_meV_per_atom": 10, "magnetic_order": "none"}, "notes_on_the_results": {"notes": ["The plasma frequency is 5.57 eV in the ab plane and 2.67 along c, with a root mean square of 4.80. On their own k-mesh, these sums have 0.55 states per eV and atom at the Fermi level.", "The resistivity times λ is 9.68 × 10⁻¹⁶ Ω m² in the ab plane and 31.8 along c, with a harmonic mean of 12.6."]}, "run_times": {"this_property": ["r²SCAN single point with band energies (10 atoms, 288 k-points, bands at 56 k-points): 22 s on 4 vCPUs (AMD EPYC).", "r²SCAN single point with band energies, 6 runs (10 atoms, 288 k-points): from 10 s (bands at 128 k-points) to 22 s (bands at 320 k-points) on 16 vCPUs (AMD EPYC), summing to 99 s.", "BoltzTraP2, band interpolation and Boltzmann transport, 4 runs (10 atoms, 8 bands): from 5 s (275 irreducible k-points) to 9 s (720 irreducible k-points) on 4 vCPUs (AMD EPYC), summing to 26 s.", "Together these used 30 vCPU-minutes."]}}